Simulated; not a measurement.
{"property": "how strain changes a point defect's energies", "host": "zinc-blende CdTe", "formula": "CdTe", "defect": "Cl on a site of Te paired with In on a site of Cd", "symbol": "Cl_Te–In_Cd", "method": "Plane-wave PAW DFT, in a supercell of 256 sites with one k-point away from Γ, Gaussian smearing of 0.01 eV and no symmetry, at 0 K and without vibrations, dispersion or spin–orbit coupling. Each charge starts from its own lowest site, structure and spin, which a search of many sites, rebonded shapes and random moves had found in r²SCAN and HSE06, without strain and with an older build. HSE06 relaxed the atoms to 0.005 eV/Å without strain, and to 0.01 at each strain of the series. DD-r²SCAN and r²SCAN each moved the atoms again, without strain. Each method has its own lattice and elastic constants, and its cutoff's middle is 390 eV in HSE06, 450 eV in DD-r²SCAN and 450 eV in r²SCAN. DD-r²SCAN is a dielectric-dependent global hybrid on r²SCAN, whose 13.3% of exact exchange is the inverse of r²SCAN's optical permittivity. Each relaxed cell was searched for lower electronic states. A strained one starts from the unstrained structure and magnetic order, so another form may come lower under strain. Dipoles come from the stress less the perfect supercell's, averaged over the defect's own symmetry. Charged formation energies have Kumagai and Oba's correction, with r²SCAN's static permittivity and its slope in the strain. Their dipoles take the band edge's own slope, in place of the program's estimated offset.", "known_error": "Against measurements, and as a share of their mean size, HSE06 missed the volumes of 12 dopants in Si, Ge, GaAs and diamond by 20% on average, the pressure shifts of 16 levels in Si, Ge, GaAs and InP by 19%, and the traceless dipoles of 6 defects in Si and diamond by 26%, with every clear sign right. Most of those levels' shifts are largely the band's own. No other host was checked, and so no oxide or nitride.", "definitions": "Strain and stress are positive in tension. The conventional cell's a lies along x and its b in the plane of x and y, and tensors are listed as xx, yy, zz, yz, xz and xy. The elastic dipole is minus the formation energy's slope in the strain, with the atoms' chemical potentials fixed. The relaxation volume is that energy's slope in the pressure, where 1 Å³ is 6.24 meV/GPa. It's the crystal's change of volume at a fixed number of sites. An atom's listed neighbours are only its nearest, and may leave out bonds that are over about a tenth longer. A charged defect's values depend on where its electrons go, and have the Fermi level tied to the valence band's top unless they name the conduction band. Where a strain splits either edge, dipoles and slopes take its mean, while the series takes the highest valence state and the lowest conduction one. Under biaxial strain the crystal is a film on the named plane with a free face, and under uniaxial stress a bar along the named direction with free sides, both by linear elasticity. Slopes are for the printed orientation under each equivalent plane or direction. The series takes at each sign the one that lowers the energy most, as if the defect could turn. Each charge is oriented and turned by itself, so the difference of two charges' printed slopes needn't be a level's.", "notes": ["At the charge +2: In the search this pair lay above its separated parts at every Fermi level, so it isn't bound, and would last only while they can't move.", "At a biaxial strain of -2% in HSE06, the charge 0 may have changed its form, as an atom moved 0.76 Å."], "host_crystal": {"space_group": "F-43m", "a_b_c_Å": {"HSE06": [6.564, 6.564, 6.564], "DD-r²SCAN": [6.542, 6.542, 6.542], "r²SCAN": [6.557, 6.557, 6.557]}, "volume_per_atom_Å3": {"HSE06": 35.35, "DD-r²SCAN": 34.99, "r²SCAN": 35.25}, "bulk_modulus_GPa": {"HSE06": 40, "DD-r²SCAN": 42, "r²SCAN": 40}, "elastic_constants_in_HSE06_GPa": {"C11": 52, "C12": 33, "C44": 20}, "band_gap_eV": {"HSE06": 1.5, "DD-r²SCAN": 1.83, "r²SCAN": 1.17}, "gap_under_pressure_meV_per_GPa": {"HSE06": 86.0, "DD-r²SCAN": 83.7, "r²SCAN": 79.7}, "dipole_to_add_per_unit_charge_for_the_conduction_band_in_HSE06_eV": [3.4, 3.4, 3.4, 0.0, 0.0, 0.0]}, "states": [{"charge": 2, "net_spin_μB": 0, "structure_in_HSE06": {"point_group_within_0.04_Å": "m", "in_words": "One In has 1 Cl at 2.51 Å and 3 Te at 2.80 to 2.81 Å, and lies on a site of Cd, which in the perfect crystal has 4 neighbours at a mean 2.84 Å. One Cl has 1 In at 2.51 Å, and lies 0.46 Å from a site of Te, which in the perfect crystal has 4 neighbours at a mean 2.84 Å. The host's other largest moves are Cd by 0.50 Å and Cd by 0.50 Å.", "nearest_atoms_Å": ["In -0.75 0.67 -0.75", "Cl 0.75 -0.67 0.75", "Te 0.93 2.23 -2.36", "Te -2.36 2.23 0.93", "Te -2.32 -1.05 -2.32", "Cd -1.01 -2.99 2.85", "Cd 2.85 -2.99 -1.01"]}, "Bader_charges_and_volumes_in_HSE06": "In +1.05 e and 23.8 Å³; Cl -0.70 e and 39.2 Å³; the perfect host's Cd +0.63 e and 24.9 Å³; the perfect host's Te -0.63 e and 45.7 Å³", "elastic_dipole_eV": {"HSE06": [5.3, 5.8, 5.3, -0.3, -0.6, -0.3], "DD-r²SCAN": [4.5, 5.0, 4.5, -0.3, -0.6, -0.3], "r²SCAN": [4.3, 4.8, 4.3, -0.3, -0.5, -0.3]}, "relaxation_volume_Å3": {"HSE06": 22.2, "DD-r²SCAN": 18.0, "r²SCAN": 17.7}, "relaxation_volume_with_the_Fermi_level_at_the_conduction_band_Å3": {"HSE06": 49.8, "DD-r²SCAN": 44.8, "r²SCAN": 43.2}, "slopes_of_the_formation_energy": {"meV_per_%_of_biaxial_strain": {"(0 0 1), (1 0 0)": {"HSE06": -42, "DD-r²SCAN": -35, "r²SCAN": -33}, "(0 1 0)": {"HSE06": -31, "DD-r²SCAN": -23, "r²SCAN": -22}}, "meV_per_%_of_strain_under_uniaxial_stress": {"[1 1 0], [0 1 1]": {"HSE06": -18, "DD-r²SCAN": -15, "r²SCAN": -14}, "[1 -1 0], [0 1 -1]": {"HSE06": -24, "DD-r²SCAN": -20, "r²SCAN": -19}, "[1 0 -1]": {"HSE06": -21, "DD-r²SCAN": -17, "r²SCAN": -16}, "[1 0 1]": {"HSE06": -10, "DD-r²SCAN": -6, "r²SCAN": -6}}}}, {"charge": 0, "net_spin_μB": 0, "structure_in_HSE06": {"point_group_within_0.04_Å": "3m", "in_words": "One Cl has 3 Cd at 2.76 Å, and lies 1.11 Å from a site of Te, which in the perfect crystal has 4 neighbours at a mean 2.84 Å. One In has 3 Te at 3.11 Å and 1 Cl at 3.32 Å, and lies 0.64 Å from a site of Cd, which in the perfect crystal has 4 neighbours at a mean 2.84 Å.", "nearest_atoms_Å": ["In 0.96 -0.96 -0.96", "Cl -0.96 0.96 0.96", "Cd -2.09 2.09 -1.30", "Cd -2.09 -1.30 2.09", "Cd 1.29 2.09 2.09", "Te 2.99 0.23 -2.99", "Te 2.99 -2.99 0.23", "Te -0.23 -2.99 -2.99"]}, "Bader_charges_and_volumes_in_HSE06": "Cl -0.71 e and 32.2 Å³; In +0.52 e and 37.1 Å³", "elastic_dipole_eV": {"HSE06": [0.6, 0.6, 0.6, 2.1, -2.1, -2.1], "DD-r²SCAN": [0.0, 0.0, 0.0, 2.3, -2.3, -2.3], "r²SCAN": [-0.1, -0.1, -0.1, 2.2, -2.2, -2.2]}, "relaxation_volume_Å3": {"HSE06": 2.6, "DD-r²SCAN": -0.1, "r²SCAN": -0.6}, "slopes_of_the_formation_energy": {"meV_per_%_of_biaxial_strain": {"(0 0 1), (0 1 0), (1 0 0)": {"HSE06": -4, "DD-r²SCAN": 0, "r²SCAN": 1}}, "meV_per_%_of_strain_under_uniaxial_stress": {"[1 1 0], [0 1 -1], [1 0 1]": {"HSE06": 19, "DD-r²SCAN": 23, "r²SCAN": 22}, "[1 -1 0], [1 0 -1], [0 1 1]": {"HSE06": -23, "DD-r²SCAN": -23, "r²SCAN": -21}}}}], "levels": [{"transition": "(+2/0)", "above_the_valence_band_eV": {"HSE06": 0.99, "DD-r²SCAN": 1.05, "r²SCAN": 0.68}, "growth_of_its_distance_from_the_valence_band_meV_per_GPa": {"HSE06": -61, "DD-r²SCAN": -56, "r²SCAN": -57}, "growth_of_its_distance_from_the_conduction_band_meV_per_GPa": {"HSE06": 147, "DD-r²SCAN": 140, "r²SCAN": 137}}], "agreement_of_the_methods": "Each of the defect's volumes and slopes has 3 methods. Of the 13 that aren't close to zero, they differ on the sign of 1 (the volume of the charge 0), and their range is a median 21% of the largest size. They agree on the order of the charges' volumes.", "series_in_HSE06": {"hydrostatic_pressure": {"volume_change_%": [-1.5, 0.0, 1.5], "pressure_GPa": [0.61, 0.0, -0.57], "band_gap_eV": [1.552, 1.501, 1.45], "charge_+2": {"change_in_formation_energy_meV": [80, 0, -90], "the_same_at_the_conduction_band_meV": [183, 0, -191], "mean_distance_from_In_to_its_1_nearest_Cl_Å": [2.531, 2.514, 2.485], "mean_distance_from_Cl_to_its_1_nearest_In_Å": [2.531, 2.514, 2.485]}, "charge_0": {"change_in_formation_energy_meV": [5, 0, -14], "mean_distance_from_Cl_to_its_3_nearest_Cd_Å": [2.742, 2.764, 2.787], "mean_distance_from_In_to_its_3_nearest_Te_Å": [3.092, 3.113, 3.135]}, "(+2/0)_above_the_valence_band_eV": [0.955, 0.993, 1.031]}, "biaxial_strain_on_(0 0 1)_unless_another_is_named": {"strain_%": [-2.0, -1.0, 0.0, 1.0, 2.0], "stress_GPa": [-0.88, -0.43, 0.0, 0.41, 0.79], "volume_change_per_unit_strain": 0.7, "band_gap_eV": [1.487, 1.497, 1.501, 1.427, 1.356], "rise_of_the_valence_top_beyond_its_mean_slope_meV": [56, 27, 0, 48, 92], "what_spin–orbit_coupling_would_add_to_that_rise_meV": [2, 1, 0, -23, -43], "charge_+2": {"plane": ["(0 1 0)", "(0 1 0)", null, "(0 0 1)", "(0 0 1)"], "change_in_formation_energy_meV": [156, 80, 0, 50, 82], "the_same_at_the_conduction_band_meV": [129, 73, 0, -98, -207], "mean_distance_from_In_to_its_1_nearest_Cl_Å": [2.53, 2.528, 2.514, 2.514, 2.512], "mean_distance_from_Cl_to_its_1_nearest_In_Å": [2.53, 2.528, 2.514, 2.514, 2.512]}, "charge_0": {"change_in_formation_energy_meV": [-49, -2, 0, -10, -30], "mean_distance_from_Cl_to_its_3_nearest_Cd_Å": [2.761, 2.754, 2.764, 2.776, 2.789], "mean_distance_from_In_to_its_3_nearest_Te_Å": [3.07, 3.103, 3.113, 3.124, 3.136]}, "(+2/0)_above_the_valence_band_eV": [0.89, 0.952, 0.993, 0.963, 0.937]}, "uniaxial_stress_along_[1 1 0]_unless_another_is_named": {"strain_%": [-1.0, 0.0, 1.0], "stress_GPa": [-0.42, 0.0, 0.41], "volume_change_per_unit_strain": 0.35, "band_gap_eV": [1.472, 1.501, 1.464], "rise_of_the_valence_top_beyond_its_mean_slope_meV": [40, 0, 24], "what_spin–orbit_coupling_would_add_to_that_rise_meV": [-18, 0, -5], "charge_+2": {"direction": ["[1 0 1]", null, "[1 -1 0]"], "change_in_formation_energy_meV": [86, 0, 20], "the_same_at_the_conduction_band_meV": [29, 0, -53], "mean_distance_from_In_to_its_1_nearest_Cl_Å": [2.526, 2.514, 2.516], "mean_distance_from_Cl_to_its_1_nearest_In_Å": [2.526, 2.514, 2.516]}, "charge_0": {"direction": ["[1 1 0]", null, "[1 -1 0]"], "change_in_formation_energy_meV": [-21, 0, -27], "mean_distance_from_Cl_to_its_3_nearest_Cd_Å": [2.755, 2.764, 2.765], "mean_distance_from_In_to_its_3_nearest_Te_Å": [3.106, 3.113, 3.116]}, "(+2/0)_above_the_valence_band_eV": [0.939, 0.993, 0.969]}}, "run_times": ["HSE06 relaxation and search for lower states of the perfect supercell, in the DFT code (256 atoms): 171 s on one H100.", "HSE06 relaxation and search for lower states, in the DFT code, 2 runs (256 atoms): 178 to 191 s each on one H100.", "HSE06 relaxations and searches for lower states under strain of the perfect supercell, in the DFT code, 6 runs (256 atoms): 313 to 651 s each on one H100.", "HSE06 relaxations and searches for lower states under strain, in the DFT code, 2 runs (256 atoms): 1,390 to 1,394 s each on one H100.", "DD-r²SCAN relaxation and search for lower states of the perfect supercell, in the DFT code (256 atoms): 246 s on one H100.", "DD-r²SCAN relaxation and search for lower states, in the DFT code, 2 runs (256 atoms): 268 to 279 s each on one H100.", "r²SCAN relaxation and search for lower states of the perfect supercell, in the DFT code (256 atoms): 874 s on 32 vCPUs (Intel Xeon).", "r²SCAN relaxation and search for lower states, in the DFT code, 2 runs (256 atoms): 949 to 960 s each on 32 vCPUs (Intel Xeon 6975P-C)."]}